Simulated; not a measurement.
{"formula": "Cs2CdBr3Cl", "space_group": "Immm", "property": "electric field gradients and quadrupole couplings", "method": {"name": "r²SCAN+rVV10", "program": "dft", "known_error": "In our tests on 74 crystals, 83 quadrupole couplings of various elements lay typically 10% from the measured ones, and within 25% four times in five, though small ones can be far off."}, "notes": ["The gradients are for atoms at rest. Vzz is the tensor's principal value of largest size. A coupling is the size of eQVzz/h, for the isotope's tabulated quadrupole moment Q (Stone, IAEA, INDC(NDS)-0833, 2021). A site's number counts its element's sites in the structure's order.", "The remaining notes are on the crystal's structure and ground state.", "The gap of a halide in r²SCAN+rVV10 is typically 25 to 35% too narrow, by our tests."], "caution": "Some of these results are doubtful; see the notes after them.", "values": {"sites": {"Cs": {"Vzz_1e21_V_per_m2": -0.4, "asymmetry": 0.86, "isotope": "133Cs", "quadrupole_coupling_size_MHz": 0.033, "highest_NQR_line_MHz": 0.007}, "Cd": {"Vzz_1e21_V_per_m2": -3.41, "asymmetry": 0.1}, "Br1": {"Vzz_1e21_V_per_m2": 24.2, "asymmetry": 0.08, "isotope": "79Br", "quadrupole_coupling_size_MHz": 180, "highest_NQR_line_MHz": 90.2}, "Br2": {"Vzz_1e21_V_per_m2": 16.1, "asymmetry": 0.04, "isotope": "79Br", "quadrupole_coupling_size_MHz": 120, "highest_NQR_line_MHz": 60.2}, "Cl": {"Vzz_1e21_V_per_m2": 11.4, "asymmetry": 0.12, "Vzz_axis": "along a (towards a neighbouring Cd)", "isotope": "35Cl", "quadrupole_coupling_size_MHz": 22.6, "highest_NQR_line_MHz": 11.3}}}, "structure": {"cell": {"a": 5.298, "b": 5.478, "c": 17.569}, "sites": [["Cs", "4i", 0, 0, 0.3604], ["Cd", "2a", 0, 0, 0], ["Br", "2d", 0.5, 0, 0.5], ["Br", "4i", 0, 0, 0.1564], ["Cl", "2b", 0, 0.5, 0.5]], "relaxed_in": "r²SCAN+rVV10", "starting_structure": "a calculated one from the Alexandria database"}, "ground_state": {"method": "r²SCAN+rVV10", "program": "dft", "energy_above_hull_meV_per_atom": 6, "magnetic_order": "none"}, "notes_on_the_results": {"notes": ["By Löwdin's projections, Cl's p orbital along the axis of Vzz holds 1.81 electrons, and the two across it 1.90 each on average. These counts move charge from anions to cations, so they compare only between sites with like neighbours, and to about 0.03 electron. In our tests an imbalance of under 0.2 electron followed the gradient poorly.", "Where the asymmetry is near 1, Vzz's sign and axis say little."]}, "run_times": {"this_property": ["r²SCAN+rVV10 single point with electric field gradients (7 atoms, 147 k-points): 21 s on 4 vCPUs (Intel Xeon).", "r²SCAN+rVV10 single point (7 atoms, 147 k-points): 28 s on 4 vCPUs (Intel Xeon).", "Together these used 3.3 vCPU-minutes."]}}